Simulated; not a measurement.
{"formula": "Y2CoNi3", "space_group": "R-3m", "property": "orbital make-up of the electronic states", "method": {"name": "r²SCAN, with Löwdin's projections of the states", "program": "our DFT code", "known_error": "In our tests on 61 crystals, our DFT code and VASP agreed within 0.05 eV on a centre and 1 point on a share nine times in ten, but another choice of orbitals often changes a share by 10 to 60% of itself, and typically moves a centre by 0.1 eV, or by 0.3 for an early metal's d and 0.7 for a metal's p."}, "notes": ["Our DFT code projects the states on free atoms' orbitals, made orthogonal by Löwdin's method, and our own script averages over energy, so counts and shares are approximate.", "A shell's centre is the mean energy of the middle 80% of its filled states, over all its element's atoms, and its marks are the means around their 10% and 90% points. Its count includes its share of the bonds, so a formally empty shell has one too.", "Energies are from the Fermi level, and states are counted down to −12 eV, or −17 for Y 4d. A shell may have gaps between its marks, so its centre is a mean and needn't be a level. Weight in a distant band can pull a mark far out, and the centre too.", "Densities of states are of both spins, and are converged to about 5%, except beside narrow peaks and in dips. Those at the Fermi level are averaged over about 0.1 eV, so beside a steep edge they take in its tail.", "The rest of the states lies in shells that aren't named, such as most elements' outer s, or in no orbital, as between the atoms. Most metals' empty p shells aren't projected on, so their neighbours' counts and shares take in part of that weight.", "The d shell of Y is wide enough to take in part of the neighbours' states, so its weight in the filled states and at the Fermi level can be too high.", "The remaining notes are on the crystal's structure and ground state.", "r²SCAN puts the magnetic metals Cr, Fe and Co too low in energy beside many of their compounds, so one that has been made can seem unstable, most of all where that element is among its competing phases.", "r²SCAN can give a metal moments that are too large, or that the real one lacks, and can choose the wrong order."], "caution": "The crystal's structure or ground state is in some doubt; see the notes after the results.", "values": {"filled_shells": {"Y 4d": {"electrons_per_atom": 2.4, "centre_eV": -2.48, "lower_mark_eV": -4.5, "upper_mark_eV": -0.6}, "Ni 3d": {"electrons_per_atom": 8.8, "centre_eV": -1.98, "lower_mark_eV": -3.2, "upper_mark_eV": -0.8}, "Co 3d": {"electrons_per_atom": 7.8, "centre_eV": -2.01, "lower_mark_eV": -3.5, "upper_mark_eV": -0.5}}, "states_at_the_fermi_level_per_eV_per_atom": 0.53, "mean_states_per_eV_per_atom_in_ranges_from_the_fermi_level": {"−1.5 to 0 eV": 1.46, "−0.3 to 0 eV": 0.86, "0 to 0.3 eV": 0.59, "0 to 1.5 eV": 0.77}, "shares_at_the_fermi_level_percent": {"Ni 3d": 35, "Y 4d": 23, "Co 3d": 22, "the rest": 20}, "states_at_the_fermi_level_per_eV_per_atom_of_its_element": {"Y 4d": 0.36, "Ni 3d": 0.37, "Co 3d": 0.71}}, "structure": {"cell": {"a": 5.067, "c": 12.307}, "sites": [["Y", "6c", 0, 0, 0.3747], ["Ni", "9d", 0.5, 0, 0.5], ["Co", "3a", 0, 0, 0]], "relaxed_in": "r²SCAN", "starting_structure": "a guess, made by putting other elements into a known structure and scaling its cell"}, "ground_state": {"method": "r²SCAN", "program": "our DFT code", "energy_above_hull_meV_per_atom": 61, "magnetic_order": "antiferromagnetic"}, "notes_on_the_results": {"notes": ["Within 1.5 eV of the Fermi level the density of states, per eV and atom and averaged over about 0.1 eV, is highest (2.48) at −1.20 eV. It stays above half of that from −2.98 to −0.78 eV, which reaches beyond those 1.5 eV. Within 1.5 eV of the Fermi level it is lowest (0.52) at +0.05 eV.", "The remaining notes are on the crystal's structure and ground state.", "In its magnetic order, a distortion strains the crystal by up to 0.8%, which is averaged out in the structure that is given."]}, "run_times": {"this_property": ["Our DFT code, r²SCAN single point with density of states (12 atoms, 320 k-points, 1,800-point k-mesh for the density of states, spin-polarised): 91 s on 16 vCPUs (AMD EPYC)."]}}